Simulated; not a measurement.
{"formula": "Y5Sc3Se8", "space_group": "R-3m", "property": "Bader charges", "method": {"name": "r²SCAN, with Bader's analysis of the density", "program": "our DFT code", "known_error": "In our tests on over 100 crystals, our DFT code's and VASP's mean charges of an element differed by 0.01 e in the median, and by about 0.3 e at most, in perchlorates, where our DFT code's match a calculation with all the electrons."}, "notes": ["A Bader charge is not an oxidation state: in a salt it's usually smaller, and in an alloy it also counts how the atoms share the space.", "Our own script averages the atoms' charges, and gives any maximum of the density on a bond between two like atoms of a non-metal or metalloid to those atoms.", "Electrons between the atoms, as in an electride, count as an atom's unless the density has a maximum there."], "values": {"mean_charges_e": {"Y": 1.69, "Sc": 1.56, "Se": -1.64}, "mean_basin_volumes_Å3": {"Y": 15.9, "Sc": 12.0, "Se": 30.7}}, "structure": {"cell": {"a": 7.998, "c": 19.574}, "sites": [["Y", "3a", 0, 0, 0], ["Y", "3b", 0, 0, 0.5], ["Y", "9d", 0.5, 0, 0.5], ["Sc", "9e", 0.5, 0, 0], ["Se", "6c", 0, 0, 0.2552], ["Se", "18h", 0.1632, 0.8368, 0.5868]], "relaxed_in": "r²SCAN", "starting_structure": "a calculated one from the Alexandria database"}, "ground_state": {"method": "r²SCAN", "program": "our DFT code", "energy_above_hull_meV_per_atom": 27, "magnetic_order": "none"}, "run_times": {"this_property": ["Our DFT code, r²SCAN single point with Bader charges (16 atoms, 7×7×7 k-mesh): 17 s on 16 vCPUs (Intel Xeon)."]}}